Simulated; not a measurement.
{"what": "The passage of one Fe atom through monolayer 1H-WSe₂ with O in place of one Se of the upper face.", "series": ["Metals through monolayer 1H-WSe₂ with O in place of one Se of the upper face (the metal changes)", "Fe through openings in monolayer 1H-WSe₂ (the opening changes)", "Fe through sheets with O in place of one chalcogen of the upper face (the sheet changes)"], "method": "Plane-wave PAW DFT in our DFT code, with a smooth cutoff about 540 eV, Gaussian smearing of 0.01 eV, a dipole correction and a search for lower electronic states at each minimum and top. Structures, and every value that names no other method, are from r²SCAN+rVV10 on Γ alone, at its own lattice constant. The values of HSE06+rVV10, rev-vdW-DF2, RPBE are single points at those structures, and not their own minima or saddles. HSE06's rVV10 has our DFT code's own fitted damping. RPBE has no dispersion. Each value under energies includes the change that r²SCAN+rVV10 gave on a Γ-centred 3×3 k-mesh. The periodic cell is neutral, with one guest, and the sheet free-standing, with no substrate, metal film or field. Energies are static, with no zero-point or thermal terms, and with collinear spin and no spin–orbit coupling.", "search": "The learned potential PET-MAD-S 1.6 proposed the structures: it dropped the atom on up to ten spots of each face (or of one, where they're alike) and put it at 16 random places in the sheet, all within 2.5 Å of the defect's middle, and relaxed 14 ways through, of which 3 had their minima relaxed in DFT. The minima and tops given here were then relaxed in r²SCAN+rVV10, with every atom free and the cell fixed, the tops by a climbing elastic band. The atom was also dropped into the widest channel in r²SCAN+rVV10 itself. The path is the lowest over all those hops, which may be joined through copies by symmetry. Hops that looked far lower than the highest weren't climbed. No path was tried on which the atom stays behind in place of one of the sheet's, so a lower route may exist.", "lab_check": "The barriers are unchecked, as we found no measured one for a metal's passage through a known opening. Against related measurements, mostly on supported sheets or bulk crystals, r²SCAN+rVV10 missed two of our marks. Taking a top under the free atom's energy plus 0.3 eV as passable, it gave 4 of 5 reported outcomes (3 of them inferred with DFT's help), but not the only one that was blocked, Au at bilayer silica. For K on graphene it gave a binding 46% (0.46 eV) stronger, and a height just over 7% lower, than those on graphite, against marks of 25% and 7%. It met our marks on 6 bond lengths in graphene's holes (1.2% off on average; 4 are EXAFS fits of N-doped carbon powders) and on adatoms' sites and magnetism (5 of 6 right, but not Co's site).", "known_errors": "The search can miss a lower path or minimum. A second one, with other random starts and twice the effort, moved 5 of 58 random cases' barriers by over 0.1 eV: one down by 0.4 eV (53%), and four up by 8 to 14%. Another learned potential led DFT to a barrier over 0.1 eV lower in 2 of 27 (by 4 to 5%), and to such a deeper minimum in 1 of 28 (by 7% of its binding). Cells about twice as large moved 10 barriers by 0.05 eV on average (1.5% of their mean, but 45% of the smallest), and their binding energies by up to 7%, though the cases that depend most on the k-mesh weren't among them. In 4 cases VASP, on the same structures, differed by up to 0.02 eV in the barrier (at most 8%) and up to 0.13 eV in the binding energy (29% of that one).", "definitions": "A minimum counts if the guest has pulled none of the sheet's atoms from its place and lies within 3.3 Å of the defect's axis, or else only where no other was found. A landing is the lowest such one that an atom dropped from that side relaxed into, which can lie within the sheet, or at which the proposed paths stopped at over 2.2 Å from the middle on that side, if the way from there has the same top. A barrier is the path's top over that landing, so it leaves out the energy to get away again afterwards. The binding energy is the free atom's and the empty sheet's, less that of the deepest minimum that counts, which needn't lie on the path. A height is over the sheet's middle plane, as that lies about the atom. The solid metal is bcc Fe.", "empty_sheet": {"cell": "W27Se53O1", "unstrained_lattice_constant_A": 3.299, "faces_are_alike": false, "widest_straight_channel_radius_to_the_nuclei_A": 1.84, "cell_moment_muB": {"r²SCAN+rVV10": 0.0, "HSE06+rVV10": 0.0, "rev-vdW-DF2": 0.0, "RPBE": 0.0}, "highest_filled_and_lowest_empty_level_from_the_upper_vacuum_eV": {"r²SCAN+rVV10": [-5.39, -3.72], "HSE06+rVV10": [-5.61, -3.57]}, "about": "This is the lowest form that was found from starts near the plain cut. One whose atoms have hopped to other sites could be lower.", "largest_move_as_the_opening_relaxed_A": 0.24}, "free_atom_moment_muB": {"r²SCAN+rVV10": 4.0, "HSE06+rVV10": 4.0, "rev-vdW-DF2": 4.0, "RPBE": 4.0}, "outcome": "In r²SCAN+rVV10 the cell's moment is 4 μB at the upper landing and 2 at the top, so the barrier assumes that the spin changes freely on the way.", "energies": {"barrier_from_above_eV": {"r²SCAN+rVV10": 1.4, "HSE06+rVV10": 1.82, "rev-vdW-DF2": 0.98, "RPBE": 1.33}, "barrier_from_below_eV": {"r²SCAN+rVV10": 1.14, "HSE06+rVV10": 1.18, "rev-vdW-DF2": 1.08, "RPBE": 1.41}, "binding_energy_eV": {"r²SCAN+rVV10": 1.59, "HSE06+rVV10": 1.01, "rev-vdW-DF2": 1.47, "RPBE": 0.81}, "top_over_the_free_atom_eV": {"r²SCAN+rVV10": -0.18, "HSE06+rVV10": 0.81, "rev-vdW-DF2": -0.49, "RPBE": 0.53}, "deepest_minimum_over_the_solid_metal_eV": {"r²SCAN+rVV10": 3.3}, "top_over_the_solid_metal_eV": {"r²SCAN+rVV10": 4.7}, "deepest_minimum_over_an_adatom_on_the_perfect_sheet_eV": {"r²SCAN+rVV10": -0.3, "HSE06+rVV10": -0.66, "rev-vdW-DF2": 0.06, "RPBE": 0.02}, "top_over_an_adatom_on_the_perfect_sheet_eV": {"r²SCAN+rVV10": 1.1, "HSE06+rVV10": 1.16, "rev-vdW-DF2": 1.04, "RPBE": 1.36}}, "agreement": {"barrier_from_above": "The 4 functionals span 0.84 eV (60% of r²SCAN+rVV10's value), and agree on the sign.", "binding_energy": "The 4 functionals span 0.78 eV (49% of r²SCAN+rVV10's value), and agree on the sign.", "top_over_the_free_atom": "The 4 functionals span 1.30 eV (722% of r²SCAN+rVV10's value), and differ in sign."}, "rates": {"about": "log₁₀ of the passages a second of an atom at the upper landing, by Arrhenius's law with an assumed, and not calculated, attempt frequency of 10¹³ per second. It leaves out getting away on the far side, and the atom's leaving by easier ways.", "at_100_C": {"r²SCAN+rVV10": -5.9, "HSE06+rVV10": -11.6, "rev-vdW-DF2": -0.2, "RPBE": -5.0, "spread_in_decades": 11.3}, "at_400_C": {"r²SCAN+rVV10": 2.5, "HSE06+rVV10": -0.6, "rev-vdW-DF2": 5.7, "RPBE": 3.0, "spread_in_decades": 6.3}}, "landing_from_above": {"height_A": 2.67, "nearest_neighbours_A": {"O": [2.04], "Se": [2.46, 2.46], "W": [2.72]}, "guest_hirshfeld_moment_muB": 3.63, "guest_bader_charge_e": 0.53, "largest_move_of_a_sheet_atom_A": 0.1, "cell_moment_muB": {"r²SCAN+rVV10": 4.0, "HSE06+rVV10": 4.0, "rev-vdW-DF2": 4.0, "RPBE": 4.0}, "highest_filled_and_lowest_empty_level_from_the_upper_vacuum_eV": {"r²SCAN+rVV10": [-4.25, -3.73], "HSE06+rVV10": [-4.22, -3.57]}}, "landing_from_below": {"height_A": -2.61, "nearest_neighbours_A": {"Se": [2.25, 2.26, 2.26], "W": [2.59]}, "guest_hirshfeld_moment_muB": 2.36, "guest_bader_charge_e": 0.52, "largest_move_of_a_sheet_atom_A": 0.23, "cell_moment_muB": {"r²SCAN+rVV10": 2.0, "HSE06+rVV10": 2.0, "rev-vdW-DF2": 2.0, "RPBE": 2.0}, "highest_filled_and_lowest_empty_level_from_the_upper_vacuum_eV": {"r²SCAN+rVV10": [-4.59, -3.71], "HSE06+rVV10": [-4.73, -3.57]}}, "top_of_the_path": {"height_A": -0.01, "nearest_neighbours_A": {"O": [2.14], "W": [2.27, 2.27, 2.29], "Se": [2.48, 2.48, 2.49, 2.49, 2.58]}, "guest_hirshfeld_moment_muB": 1.84, "guest_bader_charge_e": 0.44, "largest_move_of_a_sheet_atom_A": 0.43, "cell_moment_muB": {"r²SCAN+rVV10": 2.0, "HSE06+rVV10": 2.0, "rev-vdW-DF2": 2.0, "RPBE": 2.0}, "highest_filled_and_lowest_empty_level_from_the_upper_vacuum_eV": {"r²SCAN+rVV10": [-4.39, -3.95], "HSE06+rVV10": [-4.76, -3.86]}, "energy_of_bending_the_sheet_alone_eV": 3.43}, "path": {"about": "From above to below, in r²SCAN+rVV10, without the finer mesh. Energies count from the landing from above, and the images' include the smearing's entropy.", "steps": [{"minimum_eV": 0.0, "height_A": 2.67, "nearest_neighbours_A": {"O": [2.04], "Se": [2.46, 2.46], "W": [2.72]}}, {"hop": "climbed", "top_eV": 0.56, "images_height_A": [2.67, 2.92, 2.62, 2.17, 1.74, 1.41, 1.33], "images_eV": [0.0, 0.24, 0.05, 0.52, 0.46, 0.56, 0.17], "images_cell_moment_muB": [4.0, 4.0, 4.0, 2.0, 2.0, 2.0, 2.0], "its_dips_relaxed": [{"minimum_eV": 0.0, "height_A": 2.67, "nearest_neighbours_A": {"O": [2.04], "Se": [2.46, 2.46], "W": [2.72]}}, {"minimum_eV": 0.36, "height_A": 1.71, "nearest_neighbours_A": {"O": [2.01], "Se": [2.28, 2.28], "W": [2.58, 2.58, 2.71]}}]}, {"minimum_eV": 0.17, "height_A": 1.33, "nearest_neighbours_A": {"O": [1.78], "W": [2.26, 2.45, 2.9], "Se": [2.37, 2.45]}}, {"hop": "climbed", "top_eV": 1.43, "images_height_A": [1.33, 1.91, 1.38, 0.74, -0.01, -0.58, -1.14, -1.36], "images_eV": [0.17, 0.58, 0.44, 0.95, 1.43, 1.08, 0.75, 0.52], "images_cell_moment_muB": [2.0, 2.0, 2.0, 2.0, 2.0, 2.0, 2.0, 2.0], "its_dips_relaxed": [{"minimum_eV": 0.44, "height_A": 1.35, "nearest_neighbours_A": {"O": [1.93], "Se": [2.27, 2.37], "W": [2.29, 2.56, 2.59]}}]}, {"minimum_eV": 0.52, "height_A": -1.36, "nearest_neighbours_A": {"Se": [2.18, 2.32, 2.37], "W": [2.25, 2.48, 2.71]}}, {"hop": "climbed", "top_eV": 0.98, "images_height_A": [-1.36, -1.51, -1.83, -2.03, -2.36, -2.61], "images_eV": [0.52, 0.66, 0.98, 0.86, 0.52, 0.26], "images_cell_moment_muB": [2.0, 2.0, 2.0, 2.0, 2.0, 2.0]}, {"minimum_eV": 0.26, "height_A": -2.61, "nearest_neighbours_A": {"Se": [2.25, 2.26, 2.26], "W": [2.59]}}], "crosses_this_far_from_the_axis_A": 1.9, "higher_paths_tops_eV": [2.22]}, "structures": {"about": "Cartesian positions in Å, from r²SCAN+rVV10, of the guest and of 24 of the sheet's atoms about its way.", "cell": [[14.846, 8.572, 0.0], [-14.846, 8.572, 0.0], [0.0, 0.0, 17.0]], "empty": ["W 3.28 -1.89 -0.03", "W 1.55 0.89 -0.09", "Se 3.20 0.01 1.63", "Se 3.30 0.01 -1.69", "W -1.55 0.89 -0.09", "O 0.00 0.00 0.94", "Se 0.00 0.00 -1.90", "W -3.29 3.79 0.00", "Se -1.61 2.77 1.63", "Se -1.66 2.85 -1.69", "W 0.00 3.79 -0.03", "Se 1.61 2.77 1.63", "Se 1.66 2.85 -1.69", "Se 0.00 5.67 1.67", "Se 0.00 5.72 -1.66", "W 3.29 3.79 0.00", "W -3.28 -1.89 -0.03", "Se -1.59 -2.78 1.63", "Se -1.64 -2.86 -1.69", "W 0.00 -1.79 -0.09", "Se 1.59 -2.78 1.63", "Se 1.64 -2.86 -1.69", "Se -3.20 0.01 1.63", "Se -3.30 0.01 -1.69"], "landing_from_above": ["Fe 1.05 0.61 2.61", "W 3.27 -1.90 -0.01", "W 1.54 0.89 -0.05", "Se 3.25 -0.02 1.70", "Se 3.29 0.03 -1.66", "W -1.57 0.91 -0.09", "O -0.04 -0.03 1.00", "Se 0.01 0.01 -1.86", "W -3.29 3.79 0.00", "Se -1.62 2.77 1.64", "Se -1.66 2.85 -1.69", "W -0.01 3.78 -0.01", "Se 1.61 2.83 1.71", "Se 1.67 2.84 -1.66", "Se -0.01 5.69 1.67", "Se 0.00 5.71 -1.66", "W 3.32 3.78 0.00", "W -3.28 -1.89 -0.03", "Se -1.60 -2.79 1.63", "Se -1.64 -2.87 -1.70", "W 0.00 -1.82 -0.09", "Se 1.59 -2.78 1.64", "Se 1.64 -2.86 -1.69", "Se -3.21 0.00 1.63", "Se -3.30 0.02 -1.70"], "landing_from_below": ["Fe 1.69 0.97 -2.79", "W 3.27 -1.92 -0.05", "W 1.55 0.89 -0.20", "Se 3.17 0.02 1.55", "Se 3.44 -0.06 -1.81", "W -1.56 0.91 -0.11", "O 0.02 0.01 0.86", "Se -0.16 -0.09 -2.04", "W -3.29 3.79 0.01", "Se -1.60 2.76 1.62", "Se -1.68 2.85 -1.71", "W -0.03 3.79 -0.05", "Se 1.60 2.74 1.55", "Se 1.66 3.01 -1.81", "Se 0.00 5.66 1.67", "Se -0.02 5.75 -1.66", "W 3.32 3.80 -0.01", "W -3.28 -1.89 -0.02", "Se -1.58 -2.77 1.63", "Se -1.65 -2.89 -1.68", "W 0.01 -1.80 -0.11", "Se 1.59 -2.77 1.62", "Se 1.63 -2.88 -1.71", "Se -3.19 0.01 1.63", "Se -3.33 0.02 -1.68"], "top_of_the_path": ["Fe 0.00 1.88 -0.07", "W 3.37 -1.91 -0.03", "W 1.92 0.68 -0.10", "Se 3.38 -0.09 1.73", "Se 3.48 -0.09 -1.82", "W -1.92 0.68 -0.10", "O 0.00 -0.02 0.92", "Se 0.00 0.01 -1.85", "W -3.33 3.81 0.01", "Se -1.63 2.77 1.57", "Se -1.67 2.85 -1.64", "W 0.00 4.17 0.00", "Se 1.63 2.77 1.57", "Se 1.67 2.85 -1.64", "Se 0.00 5.87 1.79", "Se 0.00 5.90 -1.75", "W 3.33 3.81 0.01", "W -3.37 -1.91 -0.03", "Se -1.61 -2.76 1.62", "Se -1.65 -2.85 -1.69", "W 0.00 -1.78 -0.08", "Se 1.61 -2.76 1.62", "Se 1.65 -2.85 -1.69", "Se -3.38 -0.09 1.73", "Se -3.49 -0.09 -1.82"]}, "run_times": ["relaxation with r²SCAN+rVV10 in our DFT code (3 atoms): 8 s on 8 vCPUs (AMD EPYC).", "starting structures, relaxed by the learned potential PET-MAD-S 1.6 (81 atoms): 41 s on 4 vCPUs (AMD EPYC).", "r²SCAN+rVV10 relaxations in our DFT code, with searches for lower electronic states, 24 runs (81 to 82 atoms): 166 to 2,634 s each on 16 vCPUs (AMD EPYC, AMD EPYC 9755, Intel Xeon).", "a search for resting places and paths, by the learned potential PET-MAD-S 1.6 (82 atoms): 1,837 s on 8 vCPUs (Intel Xeon).", "r²SCAN+rVV10 climbing elastic band in our DFT code, with a search for lower electronic states at its top, 14 runs (82 atoms): 1,359 to 8,340 s each on 16 vCPUs (AMD EPYC, Intel Xeon).", "single points in our DFT code, with searches for lower electronic states, by r²SCAN+rVV10, rev-vdW-DF2, RPBE, 5 runs (1 to 82 atoms): 490 to 1,662 s each on 16 vCPUs (AMD EPYC, Intel Xeon).", "HSE06+rVV10 single point in our DFT code, started from r²SCAN+rVV10's, with searches for lower electronic states, 3 runs (82 atoms): 53 to 74 s each on one H100.", "single points in our DFT code, with searches for lower electronic states, by r²SCAN+rVV10 (81 atoms): 776 s on 16 vCPUs (AMD EPYC 9755).", "HSE06+rVV10 single point in our DFT code, started from r²SCAN+rVV10's, with searches for lower electronic states, 2 runs (1 to 81 atoms): 24 to 51 s each on one H200.", "r²SCAN+rVV10 relaxation of the solid metal in our DFT code (1 atoms): 13 s on 8 vCPUs (AMD EPYC)."]}